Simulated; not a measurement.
{"formula": "TiNi0.5Cu0.5Si", "space_group": "Pnma", "property": "random alloy", "of": {"alloy": "TiNi1-xCuxSi", "x": 0.5}, "method": {"name": "r²SCAN on a special quasirandom cell of 60 atoms, at 0 K and without the entropy of mixing", "program": "The DFT code, and icet 4.0 for the arrangement", "known_error": "We have no test on such alloys, and in our tests on eight alloys of two metals, the mixing energy missed the measured or fitted one by 17 meV per atom on average, and by 48 in Cu–Au."}, "notes": ["Neither end member was found to have moments, and the cell was calculated without spin."], "values": {"mixing_energy_meV_per_atom": 8.6, "interaction_parameter_eV_per_shared_site": 0.103, "formation_energy_eV_per_atom": -0.71, "density_g_per_cm3": 5.71, "volume_Å3_per_atom": 13.28, "volume_above_vegards_law_percent": 0.1}, "structure": {"cell": {"a": 6.148, "b": 3.69, "c": 7.025}, "sites": [["Ti", "4c", 0.0211, 0.25, 0.1822], [{"Ni": 0.5, "Cu": 0.5}, "4c", 0.1466, 0.25, 0.5623], ["Si", "4c", 0.2669, 0.25, 0.88]], "relaxed_in": "r²SCAN", "starting_structure": "one between the relaxed TiNiSi and TiCuSi, both begun in the structure of TiNiSi, which is a measured one from the Crystallography Open Database"}, "ground_state": {"method": "r²SCAN", "program": "dft", "energy_above_hull_meV_per_atom": 9}, "notes_on_the_results": {"notes": ["The mixing energy takes the end members on the cell's own k-points, and would be 8.6 meV per atom with them on their usual meshes. In our tests on small cells of metals, the k-points left errors of up to 4 meV per atom in the mixing energy.", "The structure is the supercell's average, in TiNiSi's symmetry, and the atoms lie up to 0.06 Å from its sites. A learned potential took the relaxation's first steps, and DFT finished it.", "The formation energy is relative to ω-Ti (lower in r²SCAN than its usual form), fcc Cu, ferromagnetic fcc Ni and diamond Si."]}, "run_times": {"this_property": ["r²SCAN single point, 5 runs (12 atoms): from 9 s (60 k-points, spin-polarised) to 21 s (224 k-points, spin-polarised, light settings) on 4 vCPUs (AMD EPYC), summing to 73 s.", "r²SCAN relaxation (12 atoms, 240 k-points, 6 steps): 10 s on 16 vCPUs (AMD EPYC).", "r²SCAN single point with band energies, 2 runs (12 atoms, 320 k-points): 9 s (bands at 255 k-points) and 18 s (bands at 765 k-points) on 16 vCPUs (AMD EPYC).", "r²SCAN single point with band energies, 2 runs (12 atoms, 320 k-points): 14 s (bands at 20 k-points) and 16 s (bands at 17 k-points) on 4 vCPUs (AMD EPYC).", "The learned potential PET-MAD, first guess at the structure, which DFT may not use (12 atoms): 13 s on 4 vCPUs (AMD EPYC).", "r²SCAN single point, 10 runs (12 atoms): from 9 s (224 k-points, light settings) to 30 s (224 k-points, spin-polarised, light settings) on 4 vCPUs (AMD EPYC), summing to 2.6 min.", "r²SCAN single point, 6 runs: from 9 s (12 atoms, 224 k-points, spin-polarised, light settings) to 2.4 min (60 atoms, 120 k-points) on 16 vCPUs (AMD EPYC), summing to 4.2 min.", "r²SCAN relaxation, 2 runs: 12 s (12 atoms, 240 k-points, 6 steps) and 2.1 min (60 atoms, 48 k-points, 4 steps) on 16 vCPUs (AMD EPYC).", "r²SCAN single point with band energies (12 atoms, 280 k-points, bands at 246 k-points): 11 s on 16 vCPUs (AMD EPYC).", "The learned potential PET-MAD, relaxations of the shaken end members, with the choice of their supercell (60 atoms): 34 s on 4 vCPUs (AMD EPYC).", "icet and the learned potential PET-MAD, search for a special quasirandom structure, and its relaxation to start DFT from (60 atoms): 38 s on 4 vCPUs (AMD EPYC).", "Together these used 2.3 vCPU-hours.", "Its runs, timed or not, include those on its pure end members."]}}